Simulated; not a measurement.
{"formula": "Y5Ru2", "space_group": "C2/c", "property": "pair of antisites", "of": {"defect": "Ru and Y on each other's sites", "charge": 0}, "method": {"name": "r²SCAN supercell, relaxed in a fixed cell", "program": "dft", "known_error": "It wasn't checked against measurement; in our tests larger cells changed it by up to 0.52 eV, and may change it by more where the two atoms aren't neighbours or leave their sites."}, "notes": ["Two nearby atoms of unlike elements, from among Ru and Y, were exchanged in a supercell of 56 atoms that repeats every 9.7 Å, and all atoms were relaxed in the fixed cell.", "An element's sites are numbered in the order in which the structure lists them."], "values": {"energy_to_exchange_two_nearby_atoms_eV": 4.68}, "structure": {"cell": {"a": 15.847, "b": 6.387, "c": 7.271, "beta": 97.19}, "sites": [["Y", "4e", 0, 0.0766, 0.25], ["Y", "8f", 0.0935, 0.3905, 0.9114], ["Y", "8f", 0.2156, 0.0759, 0.3154], ["Ru", "8f", 0.1113, 0.2164, 0.5767]], "relaxed_in": "r²SCAN", "starting_structure": "a calculated one from the Materials Project"}, "ground_state": {"method": "r²SCAN", "program": "dft", "energy_above_hull_meV_per_atom": 0, "magnetic_order": "none"}, "notes_on_the_results": {"notes": ["The cheapest pair that stays exchanged is Ru–Y1 (5.06 Å), whose exchange takes 4.68 eV.", "The mean distance to the atoms that were nearest to each site goes from 2.85 to 3.21 Å with Y on Ru's site (6 Y, which end at 3.00 to 3.50 Å) and from 2.94 to 2.60 Å with Ru on Y1's site (4 Ru). Those atoms are each site's nearest before the swap, and needn't be so afterwards. The distances that shorten by 0.4 Å or more, to under 3.6 Å, are 1 Ru–Y from 3.44 to 2.85 Å, 1 Y–Y from 3.76 to 3.31 Å, 1 Y–Y from 3.87 to 3.37 Å, 2 Ru–Y from 3.47 to 3.04 Å, 1 Ru–Y from 4.06 to 3.38 Å and 1 Ru–Y from 4.06 to 3.59 Å. In all, 2 Y move by 0.7 Å.", "The exchanged atoms' moments: Ru +0.7 μB, against +0.0 on its own site. Each is counted in a sphere whose size follows the atom's shortest bond, so part of a change can come from that. It has a moment of 1.12 μB.", "A learned potential (PET-OMat) gave DFT its first guesses, and found no other low minimum by pushing the atoms around this pair, leaving aside any in which it goes back. Also relaxed: Ru–Y2 (3.44 Å), 0.15 eV higher. That comparison is only on the relaxation's coarser k-points. Ru–Y3 (2.92 Å), Ru–Y3 (2.82 Å), Ru–Y2 (2.78 Å), Ru–Y3 (3.06 Å), Ru–Y2 (2.72 Å), Ru–Y1 (2.92 Å), Ru–Y1 (2.96 Å) and Ru–Y3 (5.49 Å) don't count, since on relaxing one of the two atoms goes back to its own site, or to another site of its element, or a like atom takes the site that it left. But the exchange of Ru–Y3 (2.92 Å) then leaves another defect, with an atom of Ru 3.5 Å from the nearest Ru site. That takes only about 1.5 eV, on the relaxation's k-points and with no further check, so the crystal may disorder more easily than its swap suggests. Further pairs were relaxed only with that potential, which can't rule out Ru–Y1 (5.48 Å), Ru–Y3 (5.41 Å), Ru–Y3 (4.78 Å) and Ru–Y3 (5.05 Å)."]}, "run_times": {"this_property": ["The learned potential PET-OMat, relaxations of a supercell with an antisite pair, 2 runs (56 atoms, 7 defect positions): 41 to 82 s each on 16 vCPUs.", "r²SCAN relaxation in a fixed cell, 12 runs (56 atoms, 16 k-points): from 91 s (5 steps) to 7.3 min (26 steps) on 16 vCPUs (AMD EPYC), summing to 54 min.", "r²SCAN single point, 21 runs: from 60 s (14 atoms, 432 k-points) to 22 min (56 atoms, 108 k-points, spin-polarised) on 16 vCPUs (AMD EPYC), summing to 1.9 h.", "r²SCAN single point (14 atoms, 64 k-points): 41 s on 4 vCPUs (AMD EPYC).", "Together these used 45 vCPU-hours.", "Its runs, timed or not, include those on the perfect crystal."]}}